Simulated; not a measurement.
{"formula": "MgPd2Zn3", "space_group": "C2/m", "property": "Bader charges", "method": {"name": "r²SCAN, with Bader's analysis of the density", "program": "our DFT code", "known_error": "In our tests on over 100 crystals, our DFT code's and VASP's mean charges of an element differed by 0.01 e in the median, and by about 0.3 e at most, in perchlorates, where our DFT code's match a calculation with all the electrons."}, "notes": ["Sites are numbered by element in the order of the structure's list, and are given only where an element's atoms differ by 0.05 e or more.", "A Bader charge is not an oxidation state: in a salt it's usually smaller, and in an alloy it also counts how the atoms share the space.", "Our own script averages the atoms' charges, and gives any maximum of the density on a bond between two like atoms of a non-metal or metalloid to those atoms.", "Electrons between the atoms, as in an electride, count as an atom's unless the density has a maximum there."], "structure": {"cell": {"a": 14.535, "b": 3.558, "c": 8.283, "beta": 124.77}, "sites": [["Mg", "4i", 0.0917, 0, 0.4749], ["Pd", "4i", 0.2391, 0, 0.3495], ["Pd", "4i", 0.4163, 0, 0.2709], ["Zn", "4i", 0.082, 0, 0.9618], ["Zn", "4i", 0.2511, 0, 0.879], ["Zn", "4i", 0.4163, 0, 0.7871]], "relaxed_in": "r²SCAN", "starting_structure": "a calculated one from the Alexandria database"}, "values": {"mean_charges_e": {"Mg": 1.59, "Pd": -1.02, "Zn": 0.15}, "charges_of_unlike_sites_e": {"Pd1": -0.89, "Pd2": -1.15, "Zn1": 0.15, "Zn2": 0.24, "Zn3": 0.05}, "mean_basin_volumes_Å3": {"Mg": 5.5, "Pd": 20.9, "Zn": 13.5}}, "ground_state": {"method": "r²SCAN", "program": "our DFT code", "energy_above_hull_meV_per_atom": 52, "magnetic_order": "none"}, "run_times": {"this_property": ["Our DFT code, r²SCAN single point with Bader charges (12 atoms, 540 k-points): 19 s on 16 vCPUs (AMD EPYC)."]}}